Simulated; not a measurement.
{"step": "BCl* → B* + Cl*", "face": "Mo(110)", "about": "Part of a network of reactions for the thermal atomic layer deposition of Mo on itself. The slab was cut from the crystal at rev-vdW-DF2's lattice (a = 3.149 Å), and is 6.7 Å thick, with its lowest 50% of atoms held. In rev-vdW-DF2's tests of this slab with Cl, CO and an adatom, a finer k-mesh than the energies' moved an energy of adsorption by up to 0.03 eV (1.5%), a wider cell (where the site was the same) by 0.02 eV (0.8%), and more held layers by 0.02 eV (0.9%), where the percentages are of those energies' mean size. ", "method": "Plane-wave PAW DFT in our DFT code. rev-vdW-DF2 made the structures and vibrations, from starts that learned potentials proposed, and r²SCAN+rVV10, optB88-vdW and RPBE are single points on those structures. optB88-vdW is close kin to rev-vdW-DF2, so their agreement shows little, and RPBE has no dispersion, so it binds large fragments too weakly. A star marks what is adsorbed. Each fragment is alone in its cell on a clean face, where a film that grows is crowded and rough. Energies are electronic, with no zero-point energy unless they say so. The slab is Mo64, with its lowest 32 atoms held, in a cell of 1.12 nm² by 22.5 Å, with a dipole correction. Its k-mesh is 2×2 shifted for structures and 3×3 for energies, which are extrapolated from a Gaussian smearing of 0.2 eV. Each energy had a search for lower electronic states. rev-vdW-DF2's also tested for a magnet, and the other methods have spin only where it found one. Wavenumbers are with the slab held still, so by the reduced mass the stretch of a bond to one of its atoms is too low, by up to about half where that atom is much the lighter. Reactants and products are each at their lowest found, and apart, from runs that aren't among those timed here. Atoms count as bonded within 1.22 times the sum of their covalent radii plus 0.1 Å, and hollows of different stacking aren't told apart.", "search": "The learned potential PET-MAD began 18 scans and 40 guesses with the bonds half made, and refined the lowest, which it also tried at 24 other places. Another learned potential climbed from 32 copies of the lowest tops. DFT tried 1 of the lowest paths, and a lower one may exist. Moves between sites and conformers are taken to be faster than the step. One calculator jumped between all these structures, which is the likely cause of any warning on its trajectory's energy.", "known_errors": ["Against 15 barriers of small molecules on Ru, Rh, Ir and NiAl, derived from measurements (three are those of functionals that match molecular beams, one of them RPBE), the mean absolute error was 0.41 eV (46% of the mean size) in rev-vdW-DF2, 0.50 (55%) in r²SCAN+rVV10, 0.35 (39%) in optB88-vdW and 0.16 (18%) in RPBE. On average rev-vdW-DF2 put the 7 from the gas 0.56 eV (77%) too low, the 5 splittings on the surface 0.29 eV (31%) too low and the 3 recombinations 0.28 eV (22%) too high. In rev-vdW-DF2, 29 differences between them of over 0.2 eV (0.87 on average) were 58% off, and 86% had the right sign. So rev-vdW-DF2 missed our pass mark (0.2 eV and 25%, with differences under 50% off and 85% right in sign). RPBE met it. Trends between faces are barely tested. No measured case had a halogen, a precursor or a large ligand, or was on Mo or a silicide.", "A random 162 steps were searched again on PET-MAD alone, about three times as hard and from another seed. In rev-vdW-DF2 its top was over 0.1 eV lower (about 14% of a typical barrier) in 24, and that much higher in 11. Only 10 of the lower ones were converged saddles that lead to the products, and those were at most 0.5 eV lower.", "As a test of the program alone, VASP made r²SCAN+rVV10 single points on the same structures for 1099 steps of smaller fragments without spin. Its barriers differed from our DFT code's by a mean 0.004 eV (0.6% of their mean size), and by at most 0.03."], "outcome": "The top is a saddle that was converged on DFT's forces, with a negative curvature along its mode. DFT relaxations from its two sides gave the structures before and after it. Those could stop at 0.05 eV/Å, so either may be a shelf and no true minimum.", "top_above_the_reactants_eV": {"rev-vdW-DF2": 0.37, "r²SCAN+rVV10": 0.32, "optB88-vdW": 0.42, "RPBE": 0.63, "range": "0.31 eV, 71% of their mean size (0.10 eV without RPBE)"}, "reaction_energy_eV": {"rev-vdW-DF2": -0.71, "r²SCAN+rVV10": -0.87, "optB88-vdW": -0.68, "RPBE": -0.43, "range": "0.44 eV, 65% of their mean size (0.19 eV without RPBE)", "signs": "agree"}, "rates": {"about": "By transition-state theory, at kT/h over the highest in free energy of the top and the two sides, with no tunnelling, diffusion or count of equivalent paths. Where two fragments meet, a constant is per site, and is to be multiplied by both coverages. The adsorbate's atoms vibrate harmonically on a rigid slab, with imaginary modes and those under 50 cm⁻¹ raised to that, which understates the entropy of what is loosely bound.", "°C": [200, 300, 400], "forward": {"rev-vdW-DF2_zero_point_change_to_the_top_eV": -0.01, "rev-vdW-DF2_prefactor_over_the_top_at_300_°C_per_s": "8.1e+11", "log10_rate_constant_per_s": {"rev-vdW-DF2": [8.1, 8.8, 9.2], "r²SCAN+rVV10": [8.7, 9.2, 9.7], "optB88-vdW": [7.6, 8.3, 8.9], "RPBE": [5.3, 6.5, 7.3], "range": [3.4, 2.7, 2.4], "range_without_RPBE": [1.1, 0.9, 0.8]}}, "backward": {"rev-vdW-DF2_zero_point_change_to_the_top_eV": -0.02, "rev-vdW-DF2_prefactor_over_the_top_at_300_°C_per_s": "6.5e+12", "log10_rate_constant_per_s": {"rev-vdW-DF2": [1.5, 3.5, 4.9], "r²SCAN+rVV10": [0.4, 2.6, 4.2], "optB88-vdW": [1.2, 3.3, 4.7], "RPBE": [1.7, 3.6, 5.0], "range": [1.3, 1.0, 0.8], "range_without_RPBE": [1.1, 0.9, 0.7]}}}, "in_rev-vdW-DF2": {"apart": {"BCl*": "B to 4 Mo", "B*": "B to 4 Mo", "Cl*": "Cl to 3 Mo"}, "along_the_path": {"before": {"eV_against_the_top_on_the_structures_mesh": -0.29, "parting_B1–Cl2_Å": 1.81, "bonded": "B to 4 Mo; Cl to 1 Mo"}, "top": {"eV_against_the_top_on_the_structures_mesh": 0.0, "parting_B1–Cl2_Å": 2.2, "bonded": "B to 4 Mo; Cl to 3 Mo"}, "after": {"eV_against_the_top_on_the_structures_mesh": -1.07, "parting_B1–Cl2_Å": 3.71, "bonded": "B to 4 Mo; Cl to 3 Mo"}}, "at_the_top": {"bonds_to_the_slab_Å": {"B1–Mo(s)": [2.09, 2.14, 2.37, 2.6], "Cl2–Mo(s)": [2.58, 2.63, 2.98]}, "own_bonds_Å": {"B1–Cl2": 2.2}, "bader_charge_e": -0.99, "bader_charges_e": {"B1": -0.45, "Cl2": -0.54}, "work_function_eV": {"clean": 4.84, "with_it": 4.85}, "d_band_centre_of_the_bonded_atoms_when_clean_eV": -0.21, "largest_move_of_a_slab_atom_Å": 0.15, "wavenumbers_cm-1": "184i 115 206 228 444 531", "structure_Å": "B1 0.00 0.00 1.25; Cl2 0.36 -1.96 2.17; Mo(s) -1.72 1.15 0.10; Mo(s) -0.96 -1.47 0.01; Mo(s) 1.08 1.28 -0.01; Mo(s) 1.87 -1.39 0.09; Mo(s) 0.11 -4.00 0.01"}}, "run_times": ["a search for a fragment's poses with the learned potential PET-MAD (66 atoms): 106 s on 16 vCPUs (AMD EPYC).", "a search for a step's saddles with the learned potential PET-MAD (66 atoms): 410 s on 16 vCPUs (AMD EPYC).", "rev-vdW-DF2 search for a saddle and its ends in our DFT code, with the learned potential PET-MAD choosing the steps (66 atoms): 509 s on 16 vCPUs (AMD EPYC).", "rev-vdW-DF2 relaxation of a slab in our DFT code (64 atoms): 29 s on 16 vCPUs (AMD EPYC).", "rev-vdW-DF2 single point on a slab in our DFT code, with a search for lower electronic states, 3 runs (64 to 66 atoms): 19 to 355 s each on 16 vCPUs (AMD EPYC).", "r²SCAN+rVV10 single point on a slab in our DFT code, with a search for lower electronic states, 2 runs (64 to 66 atoms): 123 to 180 s each on 16 vCPUs (AMD EPYC).", "optB88-vdW single point on a slab in our DFT code, with a search for lower electronic states, 2 runs (64 to 66 atoms): 37 to 75 s each on 16 vCPUs (AMD EPYC).", "RPBE single point on a slab in our DFT code, with a search for lower electronic states, 2 runs (64 to 66 atoms): 32 to 53 s each on 16 vCPUs (AMD EPYC).", "searches for saddles and their ends with a learned potential, and not DFT (66 atoms): 13 s on one shared H100.", "rev-vdW-DF2 force constants of an adsorbate by finite differences in our DFT code (66 atoms): 205 s on 16 vCPUs (AMD EPYC)."]}